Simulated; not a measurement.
{"formula": "CeFe4P12", "space_group": "Im-3", "property": "an insulator's band gap by Slater's half-occupation idea, a semilocal stand-in for GW", "method": {"name": "the DFT-1/2 method, starting from the crystal as relaxed in r²SCAN", "program": "VASP 6.6.1; Quantum ESPRESSO 7.5 for the free atoms' tabulated potentials", "run_in": "PBEsol-1/2", "in_general": "Ferreira, Marques and Teles's method (2008) adds to PBEsol the change in an atom's potential on losing half an electron, cut off to give the widest gap. It is self-consistent, without spin–orbit coupling. Against Tran and Blaha's measured gaps (2017), ours average 0.3 eV too wide for 32 semiconductors (at worst 1.0), and too narrow for five wide-gap oxides (0.5), seven wide-gap halides (1.0), and copper(I) oxide and halides (0.9). Quantum ESPRESSO's atomic code gives that change in the potential, and VASP the levels. Our own scripts trim the change, add it to the PAW data, choose the shells and radii, and find the band edges."}, "structure": {"cell": {"a": 7.761}, "sites": [["Ce", "2a", 0, 0, 0], ["Fe", "8c", 0.25, 0.25, 0.25], ["P", "24g", 0, 0.151, 0.3513]], "relaxed_in": "r²SCAN", "starting_structure": "a calculated one from the Materials Project"}, "values": {"band_gap_in_PBEsol-1/2_in_eV": null, "excess_of_the_least_direct_gap_over_the_band_gap_in_PBEsol-1/2_in_eV": null}, "notes_on_the_results": {"notes": ["Band gap in PBEsol-1/2, by VASP, on the structure that r²SCAN gave: no value, since correcting Fe 3d or Ce 4f doesn't widen PBEsol's gap of 0.42 eV.", "In plain PBEsol, the valence top's projection on the atoms' orbitals is 45% Fe d, 35% Ce f and 13% P p.", "The radii were scanned on a coarser k-mesh, where plain PBEsol gives a gap of 0.42 eV. With Fe 3d's potential cut off at 0.48, 0.56 and 0.66 Å, the gap is 0.39, 0.37 and 0.34 eV, against 0.42 without it, so it was left out. With Ce 4f's potential cut off at 2.25, 2.63 and 3.07 Å, the gap is 0.33, 0.35 and 0.37 eV, against 0.42 without it, so it was left out.", "Band gap in r²SCAN itself, by our DFT code in the ground state: 0.55 eV, indirect, from Γ to a point near k = (0.46, 0, 0.32). Here k is in the reciprocal axes of the conventional cell."]}, "run_times": {"this_calculation": ["VASP, PBEsol-1/2 ground state and band-edge search, with the coarser runs that choose the correction (17 atoms, 5×5×5 k-mesh): 18 min on 16 vCPUs (AMD EPYC)."]}}